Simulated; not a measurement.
{"formula": "TiVN2", "space_group": "P4/mmm", "property": "barrier to an atom's migration", "of": {"atom": "N", "mechanism": "vacancy", "path": "the easiest"}, "method": {"name": "r²SCAN in a supercell, on paths from nudged elastic bands in the learned potential PET-OMat", "program": "The DFT code, with UPET 0.3.1 and ASE 3.30 for the paths"}, "notes": ["The barrier is the least energy, above the lowest form of one isolated vacancy, at which the hops that were found join into an endless path. The energy to make the vacancy, its binding to other defects, and zero-point motion are left out.", "The supercell has 64 atoms and repeats every 8.4 Å, with the crystal's lattice held. The vacancy is neutral, since the crystal is a metal.", "PET-OMat takes no spins as input, and learned mostly from parallel ones.", "An element's sites are numbered in the order in which the structure lists them.", "Fixed settings of the search for hops, unless a run says otherwise: BFGS relaxes the defect's forms to 0.015 eV/Å or for 150 steps, whichever comes first. A band starts with 5 to 9 images between its ends, and has springs of 1 eV/Å² and the improved tangent. FIRE moves it to 0.3 eV/Å or for 25 steps, and then, with its top image climbing and looser limits for the others, to 0.04 eV/Å or for 80 steps. A band that passes a resting place is split there. A top image that hasn't settled is then moved on its own, by BFGS. A hop is given up if its ends relax to other places, if over 0.12 eV/Å is left on its top image, or if an atom jumps over 2.2 Å between images. In a larger cell BFGS relaxes each form and saddle to 0.01 eV/Å or for 110 steps, with a saddle kept from moving along its band. Any band still running 120 minutes into the search is stopped, and so is any relaxation at 180 minutes.", "Fixed settings of DFT's correction of a hop: it takes up to 10 quasi-Newton steps, which start from the potential's force constants and move no atom over 0.2 Å. They end once the next is predicted to change the energy by under 0.02 eV, or 0.06 after the last that is allowed, and that change is added. A saddle whose first forces reach 0.15 eV/Å (rms) is also tested by a step off it, if any step is left.", "The remaining notes are on the crystal's structure and ground state.", "r²SCAN can give a metal moments that are too large, or that the real one lacks, and can choose the wrong order."], "caution": "Some of these results are doubtful; see the notes after them.", "structure": {"cell": {"a": 2.975, "c": 4.195}, "sites": [["Ti", "1a", 0, 0, 0], ["V", "1d", 0.5, 0.5, 0.5], ["N", "1b", 0, 0, 0.5], ["N", "1c", 0.5, 0.5, 0]], "relaxed_in": "r²SCAN", "starting_structure": "an ordered model of a disordered alloy, made by putting other elements into a structure from the Materials Project or the Crystallography Open Database and relaxing it with the learned potential PET-OMat"}, "values": {"barrier_eV": 2.92, "path_crosses_the_crystal": "in the ab plane", "hops_calculated_in_DFT": [{"between": "N1 and N1", "length_Å": 2.97, "direction": "along a", "saddle_above_the_lowest_form_eV": 2.92}, {"between": "N1 and N2", "length_Å": 2.97, "direction": "along ⟨111⟩", "saddle_above_the_lowest_form_eV": 3.55}], "energy_above_the_lowest_form_eV": {"N1": 0.0, "N2": 0.38}, "neighbours_of_the_moving_atom": {"at_the_limiting_saddle": "2 V at 1.78 Å and 4 Ti at 2.42 Å", "nearest_other_atom_there": "N at 2.61 Å", "nearest_V_there_had_they_not_moved": "1.49 Å", "nearest_V_when_it_is_on_its_lattice_site": "4 at 2.10 Å"}, "by_the_learned_potential_alone": {"barrier_without_size_correction_eV": 1.71, "energies_along_the_limiting_hop_without_size_correction_eV": [0.0, 0.67, 1.53, 1.71, 1.5, 0.61, 0.0], "limiting_hop_bows_by_Å": 0.0}}, "ground_state": {"method": "r²SCAN", "program": "dft", "energy_above_hull_meV_per_atom": 25, "magnetic_order": "antiferromagnetic"}, "notes_on_the_results": {"notes": ["The potential's own values come from structures that the learned potential PET-OMat relaxed and DFT didn't. The potential was trained on PBE.", "In PET-OMat the perfect supercell is slightly unstable: relaxed from small random shifts, its atoms end up to 0.12 Å from their sites, and its energy falls by 3.0 meV per atom, or 0.19 eV in all. The hops are those of the distorted supercell, with one of each kind standing for the rest.", "As the potential relaxes it in this supercell, without DFT, the vacancy is lowest at N1. It is 0.55 eV higher at N2.", "The barrier isn't corrected for the strain between the defect and its periodic copies, which is often worth 0.1 eV. The potential's correction, from a cell of 320 atoms (15.7 Å), wasn't applied, since the potential is too far from r²SCAN here.", "The supercell's net moment is 0.3 μB with the vacancy at rest, and 0.0 at the saddle. Each was started from one pattern of spins, and other states of the spins or orbitals, which weren't searched, could shift the barrier.", "On the potential's vacancy and saddle, r²SCAN found forces of 0.41 eV/Å (rms). Relaxing them in r²SCAN moved atoms by up to 0.13 Å. That took 7 steps for the vacancy and 5 steps for the saddle.", "Joining hops into one network in all three directions takes 3.42 eV with a size correction, by a calculation that rests partly on structures which only the potential relaxed.", "In the supercell the potential has 1.71 eV for the saddle that limits its own easiest path, and on the same structures, with no atom moved, a second potential, MACE-MPA-0, has 1.71 eV.", "The search follows a limited number of forms and hops, and can miss a lower path. Of 7 candidate hops, 2 were followed to a saddle.", "The remaining notes are on the crystal's structure and ground state.", "In its magnetic order, a distortion strains the crystal by up to 0.3%, which is averaged out in the structure that is given."]}, "run_times": {"this_property": ["The learned potential PET-OMat, relaxations and nudged elastic bands for a vacancy's hops (63 atoms, at least 2 paths, minima and saddles relaxed again with 319 atoms): 2.3 min on 16 vCPUs (Intel Xeon).", "The learned potential PET-OMat, finite-difference Hessian to precondition DFT's steps, 4 runs (63 atoms): 27 to 34 s each on 4 vCPUs (Intel Xeon), summing to 2.1 min.", "r²SCAN single point, 36 runs (63 atoms, 5×5×5 k-mesh, spin-polarised): 2.2 to 9.8 min each on 16 vCPUs (AMD EPYC), summing to 2.9 h.", "Together these used 47 vCPU-hours."]}}